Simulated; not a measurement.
{"material": "Si₀.₉₆₈₇₅Ge₀.₀₃₁₂₅/Si₀.₈₁₂₅Ge₀.₁₈₇₅ on Si(001)", "family": "junctions of silicon, germanium and tin", "design": {"substrate": "Si", "face": "001", "first": "Si0.96875Ge0.03125", "second": "Si0.8125Ge0.1875"}, "junction": "Si₀.₉₆₈₇₅Ge₀.₀₃₁₂₅/Si₀.₈₁₂₅Ge₀.₁₈₇₅ on Si(001)", "substrate": "Si", "face": "001", "method": "VASP. Each layer is strained to the substrate's lattice and relaxed in r²SCAN+rVV10. Its band edges are HSE06's, plus the shift that spin–orbit coupling gives the valence edge in r²SCAN. A superlattice of the two, relaxed in r²SCAN, lines them up. An alloy's conduction edge is the centre of its lowest unfolded valley. Its valence edge comes from the centre of its cell's three top levels, split again by the standard three-band formula, with its parents' calculated splitting under this strain and the cell's own strength of spin–orbit coupling.", "check_against_measurements": {"summary": "Against 19 measured junctions on (001), the barrier for holes missed by 0.10 eV on average, which passed narrowly. Most were measured by only one laboratory each, 17 have pure silicon as one side, and only three differ in tin, by up to 10%. The four barriers for electrons all join silicon to alloys with at most 35% germanium, so those in germanium-rich or tin alloys are unchecked, as are junctions of germanium with its tin alloys, the (110) face and the gaps.", "properties": {"barrier for holes": {"bar": "met", "least_change_taken_as_resolved": "0.2 eV"}, "barrier for electrons": {"bar": "missed, with only four measured junctions against the six needed, though those were 0.05 eV off on average", "least_change_taken_as_resolved": "0.2 eV"}}}, "limits": "The atoms are at rest and the interfaces abrupt. Each layer is taken as coherent and uniform, whether or not it could be grown so. This method's gaps are mostly too small, by up to about 0.3 eV in cubic III–V compounds, 0.5 in cubic II–VI ones and 0.9 in ZnO, so it can close a narrow gap that is really open. Against the centre of the top levels in cells of 256 atoms, in r²SCAN without spin–orbit coupling, an alloy's valence edge was mostly within 0.04 eV, but up to 0.12 too low in alloys of very unlike anions, whose highest, partly localised level lay up to 0.18 above it. The small cell also mixes the valleys, so the conduction edge can lie 0.3 eV above the cell's lowest level, and is then uncertain by about 0.1.", "definition": "A barrier is the step in energy that a carrier meets in passing from the first layer into the second, as the mean of the superlattice's two interfaces. For electrons it is the second layer's conduction edge less the first's, and for holes the first layer's valence edge less the second's.", "barriers_eV": {"HSE06": {"electrons": 0.047, "holes": -0.149}, "HSE06 with spin–orbit coupling": {"electrons": 0.047, "holes": -0.164}}, "alignment_as_calculated": "of type II, with electrons in the first layer and holes in the second, whose edges lie 0.93 eV apart, though its smaller barrier is near enough to zero for the method's error to change the type", "first_layer": {"material": "Si0.96875Ge0.03125", "cell": "one special quasirandom structure of 32 atoms", "unstrained_a_by_Vegards_law_A": 5.439, "mean_strain_in_plane_percent": -0.13, "strain_along_growth_axis_percent": 0.04, "mean_tensile_stress_in_plane_GPa": -0.2, "mean_bond_lengths_A": {"Si–Ge": 2.384, "Si–Si": 2.351}, "band_gap_eV": {"HSE06": 1.116, "HSE06 with spin–orbit coupling": 1.097}, "HSE06_valleys_above_conduction_edge_eV": {"Δ": [0.0, 0.0, 0.01], "X": [0.12, 0.12, 0.14], "L": [1.07, 1.07, 1.07, 1.07], "Γ": [2.16]}, "splitting_of_top_two_valence_bands_from_its_parents_under_this_strain_eV": 0.011, "small_cells_own_highest_level_above_the_valence_edge_eV": -0.001, "structure_before_relaxing": {"cell_A": [[7.682, 0.0, 0.0], [0.0, 7.682, 0.0], [0.0, 0.0, 10.891]], "symbols": ["Si", "Si", "Si", "Si", "Si", "Si", "Si", "Si", "Si", "Si", "Si", "Si", "Si", "Si", "Si", "Si", "Si", "Si", "Si", "Si", "Si", "Si", "Si", "Si", "Si", "Si", "Si", "Si", "Si", "Ge", "Si", "Si"], "positions_A": [[0.0, 0.0, 0.681], [1.92, 0.0, 2.042], [1.92, 1.92, 3.403], [0.0, 1.92, 4.765], [0.0, 0.0, 6.126], [1.92, 0.0, 7.488], [1.92, 1.92, 8.849], [0.0, 1.92, 10.21], [0.0, 3.841, 0.681], [1.92, 3.841, 2.042], [1.92, 5.762, 3.403], [0.0, 5.762, 4.765], [0.0, 3.841, 6.126], [1.92, 3.841, 7.488], [1.92, 5.762, 8.849], [0.0, 5.762, 10.21], [3.841, 0.0, 0.681], [5.762, 0.0, 2.042], [5.762, 1.92, 3.403], [3.841, 1.92, 4.765], [3.841, 0.0, 6.126], [5.762, 0.0, 7.488], [5.762, 1.92, 8.849], [3.841, 1.92, 10.21], [3.841, 3.841, 0.681], [5.762, 3.841, 2.042], [5.762, 5.762, 3.403], [3.841, 5.762, 4.765], [3.841, 3.841, 6.126], [5.762, 3.841, 7.488], [5.762, 5.762, 8.849], [3.841, 5.762, 10.21]]}, "structure_after_relaxing": {"cell_A": [[7.682, 0.0, 0.0], [0.0, 7.682, 0.0], [0.0, 0.0, 10.882]], "symbols": ["Si", "Si", "Si", "Si", "Si", "Si", "Si", "Si", "Si", "Si", "Si", "Si", "Si", "Si", "Si", "Si", "Si", "Si", "Si", "Si", "Si", "Si", "Si", "Si", "Si", "Si", "Si", "Si", "Si", "Ge", "Si", "Si"], "positions_A": [[0.003, 0.0, 0.685], [1.92, 0.0, 2.04], [1.92, 1.917, 3.396], [0.004, 1.917, 4.756], [0.001, -0.0, 6.122], [1.92, 0.0, 7.482], [1.92, 1.92, 8.841], [0.004, 1.917, 10.207], [-0.0, 3.841, 0.68], [1.92, 3.841, 2.04], [1.92, 5.765, 3.396], [0.004, 5.765, 4.756], [0.024, 3.841, 6.102], [1.92, 3.841, 7.481], [1.92, 5.762, 8.841], [0.004, 5.765, 10.207], [3.838, 0.0, 0.685], [5.762, 0.0, 2.041], [5.762, 1.921, 3.401], [3.837, 1.917, 4.756], [3.84, -0.0, 6.122], [5.762, -0.0, 7.483], [5.762, 1.897, 8.862], [3.837, 1.917, 10.207], [3.841, 3.841, 0.68], [5.762, 3.841, 2.04], [5.762, 5.761, 3.401], [3.837, 5.765, 4.756], [3.817, 3.841, 6.102], [5.762, 3.841, 7.482], [5.762, 5.785, 8.862], [3.837, 5.765, 10.207]]}}, "second_layer": {"material": "Si0.8125Ge0.1875", "cell": "one special quasirandom structure of 32 atoms", "unstrained_a_by_Vegards_law_A": 5.473, "mean_strain_in_plane_percent": -0.75, "strain_along_growth_axis_percent": 0.39, "mean_tensile_stress_in_plane_GPa": -1.2, "mean_bond_lengths_A": {"Ge–Ge": 2.424, "Si–Ge": 2.381, "Si–Si": 2.349}, "band_gap_eV": {"HSE06": 1.014, "HSE06 with spin–orbit coupling": 0.98}, "HSE06_valleys_above_conduction_edge_eV": {"Δ": [0.0, 0.0, 0.09], "X": [0.09, 0.09, 0.2], "L": [0.93, 0.92, 0.92, 0.93], "Γ": [2.13]}, "splitting_of_top_two_valence_bands_from_its_parents_under_this_strain_eV": 0.043, "small_cells_own_highest_level_above_the_valence_edge_eV": -0.001, "structure_before_relaxing": {"cell_A": [[7.682, 0.0, 0.0], [0.0, 7.682, 0.0], [0.0, 0.0, 11.024]], "symbols": ["Si", "Si", "Si", "Si", "Si", "Si", "Ge", "Si", "Si", "Ge", "Si", "Si", "Si", "Si", "Si", "Si", "Si", "Ge", "Ge", "Si", "Si", "Si", "Si", "Ge", "Si", "Si", "Si", "Si", "Si", "Si", "Si", "Ge"], "positions_A": [[0.0, 0.0, 0.689], [1.92, 0.0, 2.067], [1.92, 1.92, 3.445], [0.0, 1.92, 4.823], [0.0, 0.0, 6.201], [1.92, 0.0, 7.579], [1.92, 1.92, 8.957], [0.0, 1.92, 10.335], [0.0, 3.841, 0.689], [1.92, 3.841, 2.067], [1.92, 5.762, 3.445], [0.0, 5.762, 4.823], [0.0, 3.841, 6.201], [1.92, 3.841, 7.579], [1.92, 5.762, 8.957], [0.0, 5.762, 10.335], [3.841, 0.0, 0.689], [5.762, 0.0, 2.067], [5.762, 1.92, 3.445], [3.841, 1.92, 4.823], [3.841, 0.0, 6.201], [5.762, 0.0, 7.579], [5.762, 1.92, 8.957], [3.841, 1.92, 10.335], [3.841, 3.841, 0.689], [5.762, 3.841, 2.067], [5.762, 5.762, 3.445], [3.841, 5.762, 4.823], [3.841, 3.841, 6.201], [5.762, 3.841, 7.579], [5.762, 5.762, 8.957], [3.841, 5.762, 10.335]]}, "structure_after_relaxing": {"cell_A": [[7.682, 0.0, 0.0], [0.0, 7.682, 0.0], [0.0, 0.0, 10.989]], "symbols": ["Si", "Si", "Si", "Si", "Si", "Si", "Ge", "Si", "Si", "Ge", "Si", "Si", "Si", "Si", "Si", "Si", "Si", "Ge", "Ge", "Si", "Si", "Si", "Si", "Ge", "Si", "Si", "Si", "Si", "Si", "Si", "Si", "Ge"], "positions_A": [[0.023, -0.006, 0.666], [1.912, -0.001, 2.071], [1.917, 1.897, 3.459], [0.024, 1.92, 4.837], [-0.003, -0.007, 6.176], [1.914, -0.027, 7.531], [1.896, 1.924, 8.904], [-0.024, 1.921, 10.311], [-0.022, 3.849, 0.667], [1.914, 3.841, 2.072], [1.917, 5.784, 3.458], [-0.003, 5.761, 4.811], [0.004, 3.847, 6.176], [1.914, 3.869, 7.531], [1.896, 5.758, 8.904], [0.003, 5.762, 10.286], [3.817, -0.007, 0.707], [5.768, -0.029, 2.054], [5.764, 1.945, 3.459], [3.817, 1.92, 4.838], [3.845, -0.008, 6.187], [5.769, -0.0, 7.546], [5.786, 1.917, 8.906], [3.867, 1.921, 10.315], [3.863, 3.85, 0.707], [5.769, 3.869, 2.056], [5.765, 5.739, 3.458], [3.844, 5.761, 4.812], [3.838, 3.848, 6.187], [5.769, 3.841, 7.546], [5.785, 5.765, 8.905], [3.837, 5.762, 10.286]]}}, "superlattice_before_relaxing": {"cell_A": [[7.682, 0.0, 0.0], [0.0, 7.682, 0.0], [0.0, 0.0, 32.807]], "symbols": ["Si", "Si", "Si", "Si", "Si", "Si", "Si", "Si", "Si", "Si", "Si", "Si", "Si", "Si", "Si", "Si", "Si", "Si", "Si", "Si", "Si", "Si", "Si", "Si", "Si", "Si", "Si", "Si", "Si", "Ge", "Si", "Si", "Si", "Si", "Si", "Si", "Si", "Si", "Si", "Si", "Si", "Si", "Si", "Si", "Si", "Si", "Si", "Si", "Si", "Si", "Si", "Si", "Si", "Si", "Ge", "Si", "Si", "Ge", "Si", "Si", "Si", "Si", "Si", "Si", "Si", "Ge", "Ge", "Si", "Si", "Si", "Si", "Ge", "Si", "Si", "Si", "Si", "Si", "Si", "Si", "Ge", "Si", "Si", "Si", "Si", "Si", "Ge", "Si", "Si", "Si", "Ge", "Ge", "Si", "Si", "Si", "Si", "Si"], "positions_A": [[0.003, 0.0, 0.685], [1.92, 0.0, 2.04], [1.92, 1.917, 3.396], [0.004, 1.917, 4.756], [0.001, 0.0, 6.122], [1.92, 0.0, 7.482], [1.92, 1.92, 8.841], [0.004, 1.917, 10.207], [7.682, 3.841, 0.68], [1.92, 3.841, 2.04], [1.92, 5.765, 3.396], [0.004, 5.765, 4.756], [0.024, 3.841, 6.102], [1.92, 3.841, 7.481], [1.92, 5.762, 8.841], [0.004, 5.765, 10.207], [3.838, 0.0, 0.685], [5.762, 0.0, 2.041], [5.762, 1.921, 3.401], [3.837, 1.917, 4.756], [3.84, 0.0, 6.122], [5.762, 7.682, 7.483], [5.762, 1.897, 8.862], [3.837, 1.917, 10.207], [3.841, 3.841, 0.68], [5.762, 3.841, 2.04], [5.762, 5.761, 3.401], [3.837, 5.765, 4.756], [3.817, 3.841, 6.102], [5.762, 3.841, 7.482], [5.762, 5.785, 8.862], [3.837, 5.765, 10.207], [0.003, 0.0, 11.568], [1.92, 0.0, 12.923], [1.92, 1.917, 14.278], [0.004, 1.917, 15.639], [7.682, 3.841, 11.562], [1.92, 3.841, 12.922], [1.92, 5.765, 14.278], [0.004, 5.765, 15.639], [3.838, 0.0, 11.568], [5.762, 0.0, 12.923], [5.762, 1.921, 14.283], [3.837, 1.917, 15.639], [3.841, 3.841, 11.562], [5.762, 3.841, 12.923], [5.762, 5.761, 14.283], [3.837, 5.765, 15.639], [0.023, 7.676, 16.99], [1.912, 7.681, 18.395], [1.917, 1.897, 19.783], [0.024, 1.92, 21.16], [7.679, 7.675, 22.5], [1.914, 7.655, 23.854], [1.896, 1.924, 25.227], [7.658, 1.921, 26.635], [7.66, 3.849, 16.99], [1.914, 3.841, 18.395], [1.917, 5.784, 19.781], [7.679, 5.761, 21.135], [0.004, 3.847, 22.5], [1.914, 3.869, 23.854], [1.896, 5.758, 25.227], [0.003, 5.762, 26.609], [3.817, 7.675, 17.03], [5.768, 7.653, 18.378], [5.764, 1.945, 19.783], [3.817, 1.92, 21.162], [3.845, 7.674, 22.51], [5.769, 7.682, 23.87], [5.786, 1.917, 25.23], [3.867, 1.921, 26.639], [3.863, 3.85, 17.03], [5.769, 3.869, 18.379], [5.765, 5.739, 19.781], [3.844, 5.761, 21.136], [3.838, 3.848, 22.51], [5.769, 3.841, 23.87], [5.785, 5.765, 25.228], [3.837, 5.762, 26.61], [0.023, 7.676, 27.979], [1.912, 7.681, 29.384], [1.917, 1.897, 30.772], [0.024, 1.92, 32.149], [7.66, 3.849, 27.98], [1.914, 3.841, 29.384], [1.917, 5.784, 30.77], [7.679, 5.761, 32.124], [3.817, 7.675, 28.019], [5.768, 7.653, 29.367], [5.764, 1.945, 30.772], [3.817, 1.92, 32.151], [3.863, 3.85, 28.02], [5.769, 3.869, 29.368], [5.765, 5.739, 30.77], [3.844, 5.761, 32.125]]}, "superlattice_after_relaxing": {"cell_A": [[7.682, 0.0, 0.0], [0.0, 7.682, 0.0], [0.0, 0.0, 32.807]], "symbols": ["Si", "Si", "Si", "Si", "Si", "Si", "Si", "Si", "Si", "Si", "Si", "Si", "Si", "Si", "Si", "Si", "Si", "Si", "Si", "Si", "Si", "Si", "Si", "Si", "Si", "Si", "Si", "Si", "Si", "Ge", "Si", "Si", "Si", "Si", "Si", "Si", "Si", "Si", "Si", "Si", "Si", "Si", "Si", "Si", "Si", "Si", "Si", "Si", "Si", "Si", "Si", "Si", "Si", "Si", "Ge", "Si", "Si", "Ge", "Si", "Si", "Si", "Si", "Si", "Si", "Si", "Ge", "Ge", "Si", "Si", "Si", "Si", "Ge", "Si", "Si", "Si", "Si", "Si", "Si", "Si", "Ge", "Si", "Si", "Si", "Si", "Si", "Ge", "Si", "Si", "Si", "Ge", "Ge", "Si", "Si", "Si", "Si", "Si"], "positions_A": [[-0.003, -0.004, 0.688], [1.922, -0.006, 2.038], [1.921, 1.913, 3.396], [0.003, 1.916, 4.757], [-0.001, 0.0, 6.126], [1.92, 0.0, 7.485], [1.92, 1.92, 8.845], [0.004, 1.917, 10.212], [7.692, 3.844, 0.692], [1.922, 3.846, 2.055], [1.921, 5.768, 3.405], [0.002, 5.766, 4.76], [0.024, 3.84, 6.104], [1.92, 3.841, 7.484], [1.92, 5.762, 8.845], [0.004, 5.766, 10.213], [3.843, -0.004, 0.681], [5.76, -0.0, 2.046], [5.76, 1.922, 3.403], [3.837, 1.916, 4.759], [3.841, 0.0, 6.127], [5.762, 7.682, 7.487], [5.761, 1.896, 8.867], [3.837, 1.917, 10.212], [3.831, 3.844, 0.685], [5.76, 3.841, 2.039], [5.76, 5.76, 3.403], [3.839, 5.766, 4.762], [3.817, 3.84, 6.105], [5.762, 3.841, 7.486], [5.761, 5.786, 8.867], [3.837, 5.766, 10.212], [0.006, 0.001, 11.575], [1.921, 0.002, 12.938], [1.922, 1.928, 14.291], [-0.0, 1.922, 15.648], [7.68, 3.841, 11.566], [1.92, 3.839, 12.92], [1.922, 5.754, 14.281], [0.005, 5.761, 15.641], [3.835, 0.001, 11.574], [5.761, 0.001, 12.924], [5.76, 1.916, 14.289], [3.841, 1.922, 15.648], [3.843, 3.841, 11.566], [5.761, 3.841, 12.932], [5.76, 5.767, 14.288], [3.836, 5.761, 15.641], [0.029, 7.68, 16.998], [1.922, 7.682, 18.392], [1.922, 1.897, 19.78], [0.024, 1.92, 21.153], [7.678, 7.674, 22.492], [1.913, 7.654, 23.848], [1.895, 1.924, 25.222], [7.658, 1.921, 26.631], [7.664, 3.845, 17.0], [1.923, 3.841, 18.392], [1.922, 5.785, 19.778], [7.678, 5.761, 21.124], [0.003, 3.848, 22.492], [1.913, 3.869, 23.848], [1.896, 5.758, 25.222], [0.003, 5.762, 26.605], [3.812, 7.679, 16.997], [5.76, 7.658, 18.364], [5.76, 1.946, 19.779], [3.817, 1.919, 21.162], [3.846, 7.673, 22.508], [5.77, 7.681, 23.865], [5.787, 1.917, 25.224], [3.868, 1.921, 26.635], [3.859, 3.846, 16.999], [5.76, 3.864, 18.366], [5.761, 5.738, 19.767], [3.846, 5.761, 21.133], [3.839, 3.849, 22.507], [5.77, 3.841, 23.865], [5.786, 5.765, 25.223], [3.838, 5.762, 26.606], [0.023, 7.675, 27.975], [1.91, 7.681, 29.382], [1.914, 1.897, 30.768], [0.024, 1.92, 32.152], [7.658, 3.849, 27.975], [1.912, 3.841, 29.381], [1.914, 5.784, 30.768], [7.684, 5.76, 32.134], [3.816, 7.674, 28.019], [5.77, 7.65, 29.367], [5.767, 1.946, 30.769], [3.816, 1.92, 32.141], [3.864, 3.85, 28.019], [5.771, 3.871, 29.368], [5.768, 5.737, 30.777], [3.839, 5.76, 32.122]]}, "run_times": ["r²SCAN+rVV10 relaxation of a strained layer in VASP, 2 runs (32 atoms): 702 to 880 s each on 16 vCPUs (Intel Xeon).", "r²SCAN and HSE06 levels of a strained layer in VASP, 2 runs (32 atoms): 629 to 730 s each on 16 vCPUs (AMD EPYC).", "r²SCAN levels of a strained layer, without and with spin–orbit coupling, in VASP, 2 runs (32 atoms): 376 to 395 s each on 16 vCPUs (AMD EPYC, Intel Xeon).", "r²SCAN relaxation of the superlattice in VASP (96 atoms): 198 s on 60 vCPUs (AMD EPYC)."]}